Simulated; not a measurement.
{"formula": "YbMg2", "space_group": "P6_3/mmc", "property": "optical response and colour of a metal", "method": {"name": "r²SCAN", "program": "dft", "known_error": "In our tests on 21 metals, its reflectance near 633 nm missed the measured one by 4 percentage points in the median, but by 19 to 28 in copper, TiN and AuAl₂, and in an earlier test by 38 in VN."}, "notes": ["The spectrum is that of independent particles, without local fields or spin–orbit coupling. The free electrons' damping isn't calculated, but taken as 0.1 eV. The transitions between bands are smeared by 0.1 eV, and their lifetimes, which would smooth peaks and dips, are left out.", "A reflectance is a flat surface's at normal incidence, and the colour is that of its mirror reflection in daylight. They and ε are means over polarisations. The film is free-standing and has that mean ε, and the sunlight is AM1.5G. The sphere is far smaller than the wavelength, and a value for a range is a mean over photon energy.", "Correlation, which makes the electrons of a narrow f band heavier, is left out, so the real plasma energies are probably lower. r²SCAN misplaces the f levels of Yb, so the transitions from or to them are unreliable.", "The lowest plasmon is taken as the first energy at which ε₁ rises through zero with an ε₂ under 2, or under 5 if that zero is sharp. The strongest peak of energy loss can lie far higher. Over 8 eV ε₁ often grazes zero, so the plasmon can be many eV wide, and another zero could have counted. Its energy hasn't been tested against measurement.", "The remaining notes are on the crystal's structure and ground state.", "r²SCAN binds trivalent Yb too weakly, by about 0.6 eV for each Yb atom beyond its usual error, and divalent YbCl₂ by 0.4, in our tests against measurement. It also puts Yb's filled 4f levels too high, which narrows the gap of a compound of divalent Yb or closes it."], "caution": "The crystal's structure or ground state is in some doubt; see the notes after the results.", "values": {"unscreened_plasma_energy_of_free_electrons_eV": 3.68, "polarisation_of_plasmon_and_onset": "none, as they are those of the mean ε", "lowest_plasmon_eV": 10.88, "interband_onset_eV": null, "reflectance_percent": {"450 nm": 65, "550 nm": 72, "633 nm": 84, "650 nm": 85}, "permittivity_at_633_nm": {"ε1": -15, "ε2": 6.2}, "interband_ε2": {"0.5 eV": 156, "0.75 eV": 75, "1 eV": 46, "1.25 eV": 27, "1.5 eV": 15, "2 eV": 5.7, "3 eV": 5.1, "5 eV": 2.3}, "plasmonic_quality_−ε1/ε2_at_633_nm": 2.5, "colour_CIELAB": {"L*": 89, "a*": 5, "b*": 7, "C*": 8}, "sunlight_absorbed_by_an_opaque_piece_percent": 21, "daylight_through_a_10_nm_film_percent": 44, "width_of_hyperbolic_range_eV": 0.0, "absorption_of_a_small_sphere_in_water_um2_per_um3": {"400 to 700 nm": 26, "700 to 1350 nm": 2.3}, "mean_interband_ε2_from_800_to_2500_nm": 55}, "structure": {"cell": {"a": 6.123, "c": 9.913}, "sites": [["Yb", "4f", "1/3", "2/3", 0.0617], ["Mg", "2a", 0, 0, 0], ["Mg", "6h", 0.8308, 0.6616, 0.25]], "relaxed_in": "r²SCAN", "starting_structure": "a measured one from the Crystallography Open Database"}, "ground_state": {"method": "r²SCAN", "program": "dft", "energy_above_hull_meV_per_atom": 0, "magnetic_order": "none"}, "notes_on_the_results": {"notes": ["The free electrons' plasma energy is 3.68 eV (3.6 across c and 3.8 along c). With the transitions between bands, the lowest plasmon lies at 10.88 eV, where the mean ε₁ rises through zero and ε₂, with the free electrons' part, is 0.22.", "The mean ε₂ of the transitions between bands is already over 1 at 0.3 eV, the lowest energy that is looked at, so no onset is given. A clear window, in which it stays under 1 just above the plasmon, is looked for only where the plasmon lies under 5 eV.", "Between 0.5 and 5 eV, a small sphere of it in water absorbs with its most prominent peak at 4.60 eV, where its cross-section for each volume is 182 μm² per μm³ and ε is −2.8 + 2.3i for the polarisation that absorbs most. The sphere's plasmon needs ε₁ near −3.5 and a small ε₂.", "The remaining notes are on the crystal's structure and ground state.", "Its volume ends 5% smaller than in the measured structure from which it began, which is beyond the usual error.", "Spin–orbit coupling takes the ground state's density of states at the Fermi level from 0.93 to 1.98 per eV per atom. So large a change may come from a sharp peak, and is then unreliable."]}, "run_times": {"this_property": ["r²SCAN single point with independent-particle optics (12 atoms, 245 k-points, 109 empty bands): 23 min on 4 vCPUs (AMD EPYC)."]}}